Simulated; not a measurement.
{"formula": "SrVSi2O6", "space_group": "C2/c", "property": "magnetic ordering temperature, exchange couplings and magnons", "method": {"name": "r²SCAN+U (U = 1 eV on V) fit to collinear orders' energies, with a classical Monte Carlo", "program": "The DFT code and UppASD 6.0.2", "known_error": "On oxides and fluorides with a U it was mostly too low, and came within a quarter of the measured ordering temperature for 7 of 9 in our first test but only 1 of 11 in a second, where it gave 0.1 to 2 times the measured one, and it was far too high for a ferromagnetic iodide."}, "notes": ["The couplings are from the energies of collinear orders, with the relaxed crystal held. 14 runs were made, in cells of up to 40 atoms. The k-meshes have 20 to 40 points.", "The magnons are from linear spin-wave theory without anisotropy.", "The Curie–Weiss temperature is much rougher than an ordering temperature, and can have the wrong sign where couplings compete.", "A coupling's neighbours are the number of such pairs that an atom of its first site has, on average.", "With the same couplings, quantum spins S would have mean-field and Curie–Weiss temperatures (S + 1)/S times as large as these classical ones.", "With a U the couplings and magnons may still be too strong. Classical spins order too low, which can hide that in the temperature.", "The remaining notes are on the crystal's structure and ground state.", "In our tests on oxides, the gap in r²SCAN with a U missed measured ones by 0.5 eV on average, and was about as often too wide as too narrow.", "r²SCAN+U can choose the wrong magnetic order, or give one to a crystal that really has none."], "caution": "Some of these results are doubtful; see the notes after them.", "values": {"neel_temperature_K": null, "mean_field_temperature_K": 173, "curie_weiss_temperature_K": -176, "model_keeps_the_order": true, "magnon_bandwidth_meV": 30, "fastest_magnon_speed_km_per_s": 12, "slowest_magnon_speed_km_per_s": 2.0, "mean_spins_with_what_they_induce_μB": {"V": 3.0}, "chief_couplings": [{"pair": "V–V", "distance_Å": 3.14, "neighbours": 2, "spins": "opposed", "J_meV": -22.6}, {"pair": "V–V", "distance_Å": 5.26, "neighbours": 2, "spins": "parallel", "J_meV": -0.37}, {"pair": "V–V", "distance_Å": 5.85, "neighbours": 2, "spins": "opposed", "J_meV": -0.02}, {"pair": "V–V", "distance_Å": 6.82, "neighbours": 4, "spins": "parallel", "J_meV": 0.09}]}, "structure": {"cell": {"a": 9.975, "b": 9.307, "c": 5.26, "beta": 103.8}, "sites": [["Sr", "4e", 0, 0.1969, 0.25], ["V", "4e", 0, 0.592, 0.25], ["Si", "8f", 0.2149, 0.0908, 0.782], ["O", "8f", 0.1196, 0.4176, 0.1471], ["O", "8f", 0.1437, 0.2424, 0.7042], ["O", "8f", 0.1536, 0.0156, 0.0197]], "relaxed_in": "r²SCAN+U (U = 1 eV on V)", "starting_structure": "a guess, made by putting other elements into another crystal's structure, and relaxing or resizing it with learned potentials"}, "ground_state": {"method": "r²SCAN+U", "program": "dft", "energy_above_hull_meV_per_atom": 0, "magnetic_order": "antiferromagnetic"}, "notes_on_the_results": {"notes": ["They are fitted to E = −Σ J e·e over pairs of unit vectors, so a positive J favours parallel spins. There are 5 couplings, out to 6.8 Å, which take in those of longer bonds. Of the couplings, 1 is too small to tell from none, and taken as none. The fit misses the energies by 0.01 meV per spin, where those energies span 46 meV per spin.", "All of one atom's couplings add up to: V +44.8 meV. In such a sum each counts as positive where it favours this order. In the model, parallel spins lie 45 meV per spin above this order, with the structure held.", "In the model this order is stable against every small turn, so no spiral, canting or other order lies lower.", "In a classical Monte Carlo (UppASD) it orders at 21 K, against 173 K in mean field. Its couplings of over a twentieth of the strongest join the spins only into chains. The Monte Carlo's figure then rests on what little holds the order together, and on the shape of the sample that was simulated, so it isn't given as a value. Whether and where the real crystal orders would also depend on quantum fluctuations and on the anisotropy, which is left out."]}, "run_times": {"this_property": ["r²SCAN+U single point, 2 runs (20 atoms, 40 k-points, spin-polarised): 18 to 28 s each on 4 vCPUs (AMD EPYC).", "r²SCAN+U single point, 12 runs (40 atoms, spin-polarised): from 11 s (20 k-points) to 27 s (24 k-points) on 16 vCPUs, summing to 3.0 min.", "UppASD, classical Heisenberg Monte Carlo temperature scan with the model's ground state and spin waves (2 spins and 10 couplings per cell, supercells of some thousands of spins): 18 s on 16 vCPUs (AMD EPYC).", "Together these used 56 vCPU-minutes."]}}